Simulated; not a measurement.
{"formula": "BaMg3Zn2", "space_group": "C2/m", "property": "plasma frequency and Fermi velocity", "method": {"name": "r²SCAN", "program": "The DFT code and BoltzTraP2 26.3.1", "known_error": "In our tests on 28 metals, its plasma frequencies missed the measured ones by 13% in the median and were mostly too high, most of all in the magnets Fe and FeSn, at 1.7 and 2.6 times the measured."}, "notes": ["BoltzTraP2 interpolated the bands from 1403 irreducible k-points. The sums over the Fermi surface are at 300 K, without spin–orbit coupling. The plasma frequency is Drude's, unscreened. All electrons are taken to have one mean free path λ, which isn't calculated. Correlations that make electrons heavier are left out."], "structure": {"cell": {"a": 17.139, "b": 4.607, "c": 8.593, "beta": 114.55}, "sites": [["Ba", "4i", 0.1544, 0, 0.0683], ["Mg", "4i", 0.0367, 0, 0.3595], ["Mg", "4i", 0.3197, 0, 0.5607], ["Mg", "4i", 0.4098, 0, 0.33], ["Zn", "4i", 0.184, 0, 0.6617], ["Zn", "4i", 0.4831, 0, 0.8426]], "relaxed_in": "r²SCAN", "starting_structure": "a calculated one from the Alexandria database"}, "values": {"plasma_frequency_eV": 3.95, "rms_fermi_velocity_1e5_m_per_s": 5.05, "resistivity_times_mean_free_path_1e-16_ohm_m2": 17.8, "lowest_plasma_frequency_eV": 2.58, "highest_plasma_frequency_eV": 4.84, "resistivity_times_mean_free_path_along_best_axis_1e-16_ohm_m2": 12.0, "resistivity_times_mean_free_path_along_worst_axis_1e-16_ohm_m2": 36.2}, "ground_state": {"method": "r²SCAN", "program": "dft", "energy_above_hull_meV_per_atom": 17, "magnetic_order": "none"}, "notes_on_the_results": {"notes": ["The plasma frequency is 4.84 eV along b, 4.10 along a and 2.58 normal to the ab plane, with a root mean square of 3.95. On their own k-mesh, these sums have 0.60 states per eV and atom at the Fermi level.", "The resistivity times λ is 12.0 × 10⁻¹⁶ Ω m² along b, 17.2 at 2° from a and 36.2 at 2° from the normal to the ab plane, with a harmonic mean of 17.8."]}, "run_times": {"this_property": ["r²SCAN single point with band energies, 7 runs (12 atoms, 160 k-points): from 14 s (bands at 86 k-points) to 46 s (bands at 1,403 k-points) on 16 vCPUs (AMD EPYC), summing to 3.0 min.", "BoltzTraP2, band interpolation and Boltzmann transport, 4 runs (12 atoms, 9 bands): from 4 s (86 irreducible k-points) to 17 s (1,403 irreducible k-points) on 4 vCPUs (AMD EPYC), summing to 34 s.", "Together these used 51 vCPU-minutes."]}}